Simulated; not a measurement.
{"formula": "BaAg2AsS4", "space_group": "I222", "property": "Bader charges", "method": {"name": "r²SCAN+rVV10, with Bader's analysis of the density", "program": "our DFT code", "known_error": "In our tests on over 100 crystals, our DFT code's and VASP's mean charges of an element differed by 0.01 e in the median, and by about 0.3 e at most, in perchlorates, where our DFT code's match a calculation with all the electrons."}, "notes": ["A Bader charge is not an oxidation state: in a salt it's usually smaller, and in an alloy it also counts how the atoms share the space.", "Our own script averages the atoms' charges, and gives any maximum of the density on a bond between two like atoms of a non-metal or metalloid to those atoms.", "Electrons between the atoms, as in an electride, count as an atom's unless the density has a maximum there."], "caution": "The crystal's structure or ground state is in some doubt; see the notes after the results.", "structure": {"cell": {"a": 6.737, "b": 7.07, "c": 8.031}, "sites": [["Ag", "4i", 0, 0, 0.3075], ["Ba", "2b", 0.5, 0, 0], ["As", "2d", 0, 0.5, 0], ["S", "8k", 0.1959, 0.3065, 0.1666]], "relaxed_in": "r²SCAN+rVV10", "starting_structure": "a calculated one from the Alexandria database"}, "values": {"mean_charges_e": {"Ag": 0.38, "Ba": 1.52, "As": 0.96, "S": -0.81}, "mean_basin_volumes_Å3": {"Ag": 21.3, "Ba": 26.2, "As": 16.4, "S": 26.5}}, "ground_state": {"method": "r²SCAN+rVV10", "program": "our DFT code", "energy_above_hull_meV_per_atom": 96, "magnetic_order": "ferromagnetic", "kind_of_order_is_decided_in_this_method": false}, "notes_on_the_results": {"notes": ["The remaining notes are on the crystal's structure and ground state.", "The magnetic order is undecided, since a rougher run with opposed spins, which are slight within the atomic spheres, ended near or below parallel spins and wasn't followed up. DFT often gives a metal weak moments that the real one lacks, so this one's may not be real."]}, "run_times": {"this_property": ["Our DFT code, r²SCAN+rVV10 single point with Bader charges (8 atoms, 500 k-points, spin-polarised): 38 s on 16 vCPUs (AMD EPYC)."]}}